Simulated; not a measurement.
{"title": "A matched pair for the selective deposition of Ru: Ru(tmm)(CO)₃, with BuNH₂ as the inhibitor, on TiN(100) and on Si₃N₄", "precursor": "Ru(tmm)(CO)₃ [tricarbonyl(trimethylenemethane)ruthenium]", "inhibitor": "BuNH₂ [butylamine]", "co-reactant": "H₂ [hydrogen]", "series": ["Selective deposition: Ru(tmm)(CO)₃ [tricarbonyl(trimethylenemethane)ruthenium], after each inhibitor, on two surfaces. The first is bare TiN(100), and the second is amorphous Si₃N₄ with 4.3 NH₂ and 4.3 NH per nm²"], "method": "Plane-wave PAW DFT, on periodic slabs. Learned potentials quenched any glass and proposed the poses and paths, and r²SCAN+rVV10 refined the lowest, so it gives the structures, bond lengths and charges. The other functionals' energies are single points on those structures, with hybrids only where the slab has a gap. A lower pose or path may exist, and only a few sorts of first reaction were searched. On a layer those were up to three sorts at what is left of the surface, and one attack on the inhibitor.", "known_errors": "Such calculations failed our test of whether they predict a measured selectivity. A kinetic rule, which we fixed beforehand, turned their energies into a call of growth on one surface, on the other, or with no selectivity. It was right for 22 of 50 published cases (44%), where always saying “no selectivity” is right for 25. Of the 25 selective cases it got 6 and had 3 backwards, and it called 9 of the other 25 selective. Where all the functionals agreed it was right for 19 of 38. On 24 further cases it got 11, as does that same guess. This tests the slabs, the energies and that rule together, and says nothing of any one energy's accuracy. The simpler comparisons of rates that are given here weren't tested themselves, and neither they nor the methods' agreement should be read as a forecast of whether or where a film grows. Each surface is one small, ideal patch, which is taken to stay as it is. A rate is that of the most reactive site that was found, however scarce, so a face with few such sites can seem as reactive as one with many. Steps, grain boundaries, dirt, later reactions, the precursor's decomposition in the gas and the growth of nuclei are left out, so a ratio of first steps' rates isn't a film's selectivity. This method's transition states missed our check against measurements: r²SCAN+rVV10 put 18 of 19, mostly of small molecules on silicon and metals, lower against the gas than experiments do, and was off by 0.38 eV on average (76% of their mean size, or 3.7 decades in a rate at 250 °C), and rev-vdW-DF2 by 0.30 eV (59%). A second check judged r²SCAN+rVV10's mean errors by pass marks that we fixed beforehand. Its measurements are mostly of small molecules, and its desorptions mostly of weakly bound ones, near 200 K. The 55 free-energy barriers to desorption from metals were 22% off, mostly too high, which passes, but is no better than guessing one value for all (rev-vdW-DF2 was 30% off, mostly too low, and misses). Without Au and Ag r²SCAN+rVV10's error is 32%, which would miss. The 31 on bare oxides and graphite were 18% off, which passes (rev-vdW-DF2 was 29% off, and misses). The 20 prefactors of desorption were 1.5 decades off, mostly too high, which only just passes, but is no better than guessing one value for all. The 16 free-energy barriers to a first reaction on metals were 26% off, mostly too low, which misses (rev-vdW-DF2 was 26% off, mostly too low, and misses). The 14 free-energy barriers to a layer's decomposition on metals were 51% off, mostly too high, which misses, and is no better than guessing one value for all (rev-vdW-DF2 was 50% off, and misses). The worst was four times too high, in a perfect layer that left its fragments no free site, and 3 more layers gave no value. The 10 chances that a precursor reacts at a collision were 4.2 decades off, too high in 8, which misses, and is no better than guessing one value for all (rev-vdW-DF2 was 4.0 decades off, too high in 8, and misses). About half of those references are our estimates from the dose that saturates a face, whereas the calculation is for its best site. The 12 chances that H₂ or CH₄ reacts at a collision with a metal were 1.6 decades off, too high in 12, which passes (rev-vdW-DF2 was 1.0 decades off, too high in 10, and passes). The 43 full layers' densities were 27% off, which misses. On metals the outcome was right for 42 of 43 molecules that react on heating, and 18 of 27 that leave whole, which misses. Another 5 of its slowest cases hadn't ended. No rate was checked for a precursor of Mo, Ru or Hf, on a native oxide, or for any precursor on a layer. The Si₃N₄ slab isn't in its lowest form. The values here count from the slab as it was prepared, unless they say otherwise.", "definitions": "Energies are electronic ones, in eV, with no zero-point term. A binding energy, a top and a reaction energy count from the surface and the molecule apart, and are negative where they lie lower. A reaction's top is its highest saddle, or what stands in for one, and its products may lie higher still. Its barrier is that top above the whole molecule's bound state, as it's given. No barrier was searched between that state and the gas or a path's start, so the desorption barrier is taken as the binding's size. A reaction's values are those of the site where its path was followed, and its product may lie lower at another. A table of the fastest reaction's rates takes each method's own fastest at each temperature. But on a layer each reaction's way in from the gas was followed too, and gives the top where it's the harder step. A layer's loss counts from the intact layer, with any co-reactant apart. It's that of one of the better-held molecules, so a weaker one may go sooner, and the last ones later. A method that has no value for it is given r²SCAN+rVV10's in the fates. Those and the uptakes are a freshly dosed layer's, before any co-reactant. A star marks what is bound to the surface, and ·H a molecule or ligand that has taken up a hydrogen.", "rates": {"about": "Rates are by transition-state theory, from each named method's energies on r²SCAN+rVV10's structures, with a value for each temperature. The spread is the range of the methods' logarithms. rev-vdW-DF2 and optB88-vdW are close kin, so their agreement shows little. Gases are ideal, with their translation, rigid rotation, symmetry number and spin. Calculated vibrations are r²SCAN+rVV10's harmonic ones, of the whole molecule and of the surface's light atoms that it engages. A small imaginary one counts as real, and any under 50 cm⁻¹ is raised to that. Estimated vibrations come from a rule of ours, which turns a gas's rigid motions into soft vibrations and is fitted to calculated ones, so their prefactors are only typical ones. On 919 calculated states, most of them outside that fit, it misses the free energy's thermal part by 12% on average (about 13-fold in a rate at 280 °C), and by far more with bulky ligands, so it's shifted to match a like calculated state where there is one. For a bulky precursor that is bonded or reacting on an insulator's layer, that shift instead comes from fits of ours to how tightly its structure is held, made on about 4,000 calculated states. With each face left out in turn, they miss those states' thermal part by 5% on average (about threefold in a rate at 250 °C). They're less sure in the most crowded states, and at a top that is no saddle. On a conductor's layer the same fits are used, and are less sure, since they were made on insulators. They're corrected there by half of their mean miss on the clean face, for that precursor or else for others. Every site is taken to cover 0.2 nm², to match the calculated one, to ignore its neighbours and to trap each molecule that strikes it while it's empty. Desorption follows from that by detailed balance. “At once” marks a constant over kT/h, about 10¹³ s⁻¹, where this theory fails and no spread is given. A reaction's rate is how fast an unreacted site is converted for good, if that were its only reaction. A product can fall back until its by-product leaves, or until a further step uses it up, which is assumed to take a second. Only the time that a site spends unreacted is counted, so a rate can exceed that step's. A layer's group that leaves as a molecule counts as lost only once it's in the gas. An H atom that splits off an arriving molecule on a metal is assumed not to return. The rate includes the wait for a molecule, so it can't exceed the collisions, and methods that all reach that limit may still differ on the barrier. Tunnelling, other conformers and a weakly bound molecule's free gliding are left out, so the spread isn't the whole error. These are single steps on an ideal face, and not rates of growth.", "celsius": [150, 250, 350], "pressures_Pa": {"precursor": 10, "inhibitor": 100, "co-reactant": 100}}, "surfaces": {"TiN(100)": {"is": "bare TiN(100)", "work_function_eV": {"r²SCAN+rVV10": 2.79}}, "Si₃N₄": {"is": "amorphous Si₃N₄ with 4.3 NH₂ and 4.3 NH per nm²", "note": "This is one patch of 1.2 nm² of one glass, whose sites differ from each other and from other patches'. Its top has tetrahedra that share an edge, which may be unusually reactive.", "slab's_band_edges_from_the_vacuum_eV": {"r²SCAN+rVV10": {"highest_filled": -4.53, "lowest_empty": -0.76}, "HSE06-D3(BJ)": {"highest_filled": -5.15, "lowest_empty": -0.75}}}}, "precursor_on_the_clean_surfaces": {"TiN(100)": {"cell": "1.16 nm², 104 atoms before the gas, 3×3 k-points and 540 eV", "whole_molecule": {"held_by": "2 bonds between its C and the face's Ti and 3 bonds between its O and the face's Ti", "shortest_distances_Å": {"its C to the face's Ti": 2.13, "its O to the face's Ti": 2.13}, "its_most_stretched_bond": "C–O, by 8%", "bader_charge_of_the_bound_molecule_e": -1.15, "binding_energy_eV": {"r²SCAN+rVV10": -1.53, "rev-vdW-DF2": -1.04, "optB88-vdW": -1.26, "spread": "0.49 eV (32%)"}, "vibrations": "calculated", "desorption": {"log10_prefactor_per_second_at_250_C": 19.3, "log10_rate_constant_per_second": {"r²SCAN+rVV10": [5.1, 7.4], "rev-vdW-DF2": [7.6, 9.9, 11.4], "optB88-vdW": [5.0, 7.8, 9.6]}}}, "fastest_reaction_by_r²SCAN+rVV10_at_250_C": {"equation": "Ru(tmm)(CO)₃ → Ru(tmm)(CO)₂* + CO*", "doubts": ["Some of these results are doubtful; see the notes after them."], "sort": "scission of its Ru–CO bond", "lengths_at_its_top_Å": {"Ru–C, parting": 2.74}, "bader_charge_of_the_gas's_atoms_at_its_end_e": -1.15, "reaction_energy_eV": {"r²SCAN+rVV10": -1.75, "rev-vdW-DF2": -1.32, "optB88-vdW": -1.57, "spread": "0.43 eV (25%)"}, "vibrations": "calculated", "log10_prefactor_per_second_at_250_C": 13.1, "notes_on_the_results": {"doubts": ["By r²SCAN+rVV10 at 250 °C its product mostly falls back, so its rate rests on the assumed further step, and would be higher if that is quicker, as when its parts move apart on the metal or one of them desorbs.", "Its reaction energy is that of a lower form of the product, to which no way was calculated."]}}, "other_reactions": [{"equation": "Ru(tmm)(CO)₃ → RuC₇H₆O₃*, with new covalent bonds", "r²SCAN+rVV10": {"reaction_energy_eV": -1.32}, "notes_on_the_results": {"doubts": ["At 250 °C its product mostly falls back."]}}, {"equation": "Ru(tmm)(CO)₃ → C₇H₅O₃Ru* + H*, by C–H scission, with the H going to the face's N", "r²SCAN+rVV10": {"reaction_energy_eV": 0.11}, "notes_on_the_results": {"doubts": ["At 250 °C its product mostly falls back."]}}]}, "Si₃N₄": {"cell": "1.16 nm², 105 atoms before the gas, 1×1 k-points and 540 eV", "whole_molecule": {"held_by": "no bond or hydrogen bond, going by distances", "shortest_distances_Å": {"its H to the face's N": 2.42}, "bader_charge_of_the_bound_molecule_e": -0.03, "binding_energy_eV": {"r²SCAN+rVV10": -0.68, "rev-vdW-DF2": -0.58, "optB88-vdW": -0.78, "HSE06-D3(BJ)": -0.76, "ωB97M-V": -0.72, "spread": "0.20 eV (29%)"}, "vibrations": "calculated", "desorption": {"log10_prefactor_per_second_at_250_C": 17.0, "log10_rate_constant_per_second": {"r²SCAN+rVV10": [10.3, 11.6, 12.4], "rev-vdW-DF2": [11.5, 12.6, "at once"], "optB88-vdW": [9.1, 10.6, 11.7], "HSE06-D3(BJ)": [9.3, 10.8, 11.8], "ωB97M-V": [9.8, 11.2, 12.1], "spread": [2.0, null]}}}, "fastest_reaction_by_r²SCAN+rVV10_at_250_C": {"equation": "Ru(tmm)(CO)₃ → Ru(tmm)(CO)₂* + CO", "sort": "loss of its CO to the gas", "lengths_at_its_top_Å": {"Ru–C, parting": 2.59, "Ru–N, forming": 2.79}, "reaction_energy_with_the_by_product_in_the_gas_eV": {"r²SCAN+rVV10": 0.4, "rev-vdW-DF2": 0.5, "optB88-vdW": 0.27, "HSE06-D3(BJ)": 0.17, "ωB97M-V": 0.06, "spread": "0.44 eV (110%)"}, "desorption_barrier_of_the_by_product_eV": {"r²SCAN+rVV10": 0.23, "rev-vdW-DF2": 0.2, "optB88-vdW": 0.27, "HSE06-D3(BJ)": 0.23, "ωB97M-V": 0.22, "spread": "0.07 eV (30%)"}, "vibrations": "calculated", "log10_prefactor_per_second_at_250_C": 13.0}, "other_reactions": [{"equation": "N–H* + Ru(tmm)(CO)₃ → N–Ru(CO)₃(tmm·H)*", "doubts": ["Some of these results are doubtful; see the notes after them."], "r²SCAN+rVV10": {"reaction_energy_eV": -0.41}, "notes_on_the_results": {"doubts": ["At 250 °C its product mostly falls back.", "Its saddle is very loose, or another motion's.", "Its reaction energy is that of a lower form of the product, to which no way was calculated."]}}, {"equation": "Ru(tmm)(CO)₃ → RuC₇H₆O₃(NH₂)*, with what it took from the face in brackets", "r²SCAN+rVV10": {"reaction_energy_eV": -0.61}}]}}, "inhibitor_on_the_clean_surfaces": {"TiN(100)": {"cell": "1.16 nm², 104 atoms before the gas, 3×3 k-points and 510 eV", "whole_molecule": {"held_by": "1 bond between its N and the face's Ti", "shortest_distances_Å": {"its N to the face's Ti": 2.3}, "bader_charge_of_the_bound_molecule_e": -0.01, "binding_energy_eV": {"r²SCAN+rVV10": -1.34, "rev-vdW-DF2": -1.19, "optB88-vdW": -1.32, "spread": "0.15 eV (11%)"}, "vibrations": "calculated", "desorption": {"log10_prefactor_per_second_at_250_C": 17.9, "log10_rate_constant_per_second": {"r²SCAN+rVV10": [3.2, 6.0, 7.9], "rev-vdW-DF2": [5.0, 7.5, 9.2], "optB88-vdW": [6.2, 8.0]}}}, "fastest_reaction_by_r²SCAN+rVV10_at_250_C": {"equation": "BuNH₂ → C₄H₁₀N* + H*, by N–H scission, with the H going to the face's N", "doubts": ["Some of these results are doubtful; see the notes after them."], "sort": "scission of its N–H bond at the face's N", "lengths_at_its_top_Å": {"N–H, parting": 1.48, "H–N, forming": 1.18}, "bader_charge_of_the_gas's_atoms_at_its_end_e": -0.21, "vibrations": "calculated", "log10_prefactor_per_second_at_250_C": 12.7, "notes_on_the_results": {"doubts": ["By r²SCAN+rVV10 at 250 °C its H could return within a second, so its rate holds only if that H is carried off."]}}, "other_reactions": [{"equation": "BuNH₂ → C₄H₁₀N* + H*, by C–H scission, with the H going to the face's N", "notes_on_the_results": {"doubts": ["At 250 °C its product mostly falls back."]}}, {"equation": "BuNH₂ → C₄H₁₀N* + H*, by C–H scission, on the face's metal atoms"}]}, "Si₃N₄": {"cell": "1.16 nm², 105 atoms before the gas, 1×1 k-points and 510 eV", "whole_molecule": {"held_by": "1 bond between its N and the face's Si and 1 hydrogen bond between its H and the face's N", "shortest_distances_Å": {"its N to the face's Si": 2.08, "its H to the face's N": 2.15}, "bader_charge_of_the_bound_molecule_e": 0.0, "binding_energy_eV": {"r²SCAN+rVV10": -0.91, "rev-vdW-DF2": -0.82, "optB88-vdW": -0.95, "HSE06-D3(BJ)": -0.92, "ωB97M-V": -0.92, "spread": "0.13 eV (14%)"}, "vibrations": "calculated", "desorption": {"log10_prefactor_per_second_at_250_C": 18.4, "log10_rate_constant_per_second": {"r²SCAN+rVV10": [9.2, 11.0, 12.2], "rev-vdW-DF2": [10.4, 11.9, 12.9], "optB88-vdW": [8.8, 10.6, 11.9], "HSE06-D3(BJ)": [9.2, 11.0, 12.2], "ωB97M-V": [9.2, 10.9, 12.1], "spread": [1.6, 1.3, 1.0]}}}, "fastest_reaction_by_r²SCAN+rVV10_at_250_C": {"equation": "BuNH₂ → C₄H₁₁N*, with new covalent bonds, with further changes of bonds", "doubts": ["Some of these results are doubtful; see the notes after them."], "sort": "a reaction in which the face's N–Si bond parts", "lengths_at_its_top_Å": {"N–Si, parting": 2.35, "N–Si, forming": 2.24}, "bader_charge_of_the_gas's_atoms_at_its_end_e": -0.01, "vibrations": "calculated", "log10_prefactor_per_second_at_250_C": 13.2, "notes_on_the_results": {"doubts": ["Bonds other than its own changed too, and the energies include that.", "Its reaction energy is that of a lower form of the product, to which no way was calculated."]}}, "other_reactions": [{"equation": "BuNH₂ → C₄H₁₀N* + H*, by N–H scission, opening one of the face's Si–N bonds", "notes_on_the_results": {"doubts": ["At 250 °C its product mostly falls back."]}}, {"equation": "NH₂* + BuNH₂ → C₄H₁₀N* + NH₃", "doubts": ["Some of these results are doubtful; see the notes after them."], "r²SCAN+rVV10": {"reaction_energy_with_the_by_product_in_the_gas_eV": -0.2}, "notes_on_the_results": {"doubts": ["A stretch of its way has no located saddle, and a higher one may lie there."]}}]}}, "inhibitor_layers": {"TiN(100)": {"form": "a layer of C₄H₁₀N from BuNH₂, held by N–Ti bonds (BuNH₂ → C₄H₁₀N* + ½ H₂)", "doubts": ["Some of these results are doubtful; see the notes after them."], "molecules_in_the_cell": 10, "molecules_per_nm2": 5.6, "height_Å": 7.4, "bonds_to_the_face": {"N–Ti": {"for_each_molecule": 1.0, "mean_Å": 1.93}}, "share_of_the_face_hidden_from_above": 1.0, "widest_opening_from_above_Å": 0.0, "widest_opening_with_one_missing_Å": 2.0, "energy_of_adding_the_first_eV": {"r²SCAN+rVV10": -0.93, "rev-vdW-DF2": -0.72, "optB88-vdW": -0.91, "spread": "0.21 eV (23%)"}, "loss_by_heat": {"equation": "C₄H₁₀N* → C₄H₉N + H*", "note": "In r²SCAN+rVV10 its top is crossed far faster than this, and the rate is set by the escape of what leaves.", "reaction_energy_with_the_by_product_adsorbed_eV": {"r²SCAN+rVV10": 1.16, "rev-vdW-DF2": 1.04, "optB88-vdW": 1.07, "spread": "0.12 eV (10%)"}, "reaction_energy_with_the_by_product_in_the_gas_eV": {"r²SCAN+rVV10": 2.5, "rev-vdW-DF2": 2.2, "optB88-vdW": 2.46, "spread": "0.30 eV (12%)"}, "vibrations": "calculated", "log10_rate_per_molecule_per_second": {"r²SCAN+rVV10": [-8.7, 0.1], "rev-vdW-DF2": [-5.1, -0.6, 2.5], "optB88-vdW": [-8.2, -3.1, 0.4]}}, "loss_by_H₂": {"equation": "C₄H₁₀N* + H₂ → BuNH₂ + H* (one of its paths)", "reaction_energy_with_the_by_product_in_the_gas_eV": {"r²SCAN+rVV10": 1.28, "rev-vdW-DF2": 1.15, "optB88-vdW": 1.44, "spread": "0.29 eV (23%)"}, "vibrations": "calculated"}, "notes_on_the_results": {"doubts": ["The program warned of the cell with 11 molecules (density in vacuum)."]}}, "Si₃N₄": {"doubts": ["Some of these results are doubtful; see the notes after them."], "height_Å": 4.5, "bonds_to_the_face": {"N–Si": {"for_each_molecule": 1.0, "mean_Å": 2.02}}, "hydrogen_bonds": {"its N–H to the face's N": {"for_each_molecule": 1.0, "mean_Å": 2.07}}, "share_of_the_face_hidden_from_above": 0.51, "widest_opening_from_above_Å": 5.2, "widest_opening_with_one_missing_Å": 8.0, "face's_protons_left_in_the_cell": {"N–H": 15}, "energy_of_adding_the_first_eV": {"r²SCAN+rVV10": -1.47, "rev-vdW-DF2": -1.35, "optB88-vdW": -1.51, "HSE06-D3(BJ)": -1.39}, "loss_by_heat": {"equation": "C₄H₁₁N* → C₄H₈ + H₂N* + H*", "doubts": ["Some of these results are doubtful; see the notes after them."], "reaction_energy_with_the_by_product_in_the_gas_eV": {"r²SCAN+rVV10": 0.42, "rev-vdW-DF2": 0.4, "optB88-vdW": 0.5, "HSE06-D3(BJ)": 0.58, "ωB97M-V": 0.41, "spread": "0.18 eV (43%)"}, "vibrations": "calculated", "log10_rate_per_molecule_per_second": {"r²SCAN+rVV10": [-5.8, -2.3, 0.0], "rev-vdW-DF2": [-5.3, -1.9, 0.4], "optB88-vdW": [-5.5, 0.2], "HSE06-D3(BJ)": [-7.1, -0.9], "ωB97M-V": [-6.8, -3.1, -0.7]}, "notes_on_the_results": {"doubts": ["Another proposed path, which might be lower, came to nothing in DFT.", "The layer is crowded, in that its weakest molecule gains 0.8 eV less than a lone one in r²SCAN+rVV10. Any one molecule's loss can relieve that, so a fast loss may only thin the layer."]}}, "notes_on_the_results": {"doubts": ["The layer that we call full hides 51% of the face, not counting the face's own groups, and has an opening 5.2 Å wide. Molecules in another form might fill that."]}}}, "precursor_on_a_full_layer": {"TiN(100)": {"note": "These take the layer as given, though r²SCAN+rVV10 doesn't show it to stay at 350 °C.", "cell": "1.78 nm², with 310 atoms in the slab and its layer, 2×2 k-points and a cutoff of 540 eV", "not_searched": ["The clean face's reaction Ru(tmm)(CO)₃ → C₇H₅O₃Ru* + H*, by C–H scission, with the H going to the face's N wasn't searched here.", "The clean face's reaction Ru(tmm)(CO)₃ → RuC₇H₆O₃*, with new covalent bonds wasn't searched here."], "whole_molecule": {"held_by": "no bond or hydrogen bond, going by distances", "shortest_distances_Å": {"its O to an inhibitor's H": 2.54}, "height_of_its_Ru_above_the_undisturbed_layer's_highest_heavy_atom_Å": 3.9, "bader_charge_of_the_bound_molecule_e": -0.01, "binding_energy_eV": {"r²SCAN+rVV10": -0.3, "rev-vdW-DF2": -0.24, "optB88-vdW": -0.4, "spread": "0.16 eV (53%)"}, "vibrations": "estimated", "desorption": {"log10_rate_constant_per_second": {"r²SCAN+rVV10": ["at once", "at once", "at once"], "rev-vdW-DF2": ["at once", "at once", "at once"], "optB88-vdW": ["at once", "at once", "at once"]}}}}, "Si₃N₄": {"note": "These take the layer as given, though r²SCAN+rVV10 doesn't show it to stay at 150 or 350 °C.", "cell": "1.16 nm², with 137 atoms in the slab and its layer, 1×1 k-points and a cutoff of 540 eV", "not_searched": ["No attack on the inhibitor was searched, since none of the usual sorts suits it and this precursor.", "The clean face's reaction Ru(tmm)(CO)₃ → RuC₇H₆O₃(NH₂)*, with what it took from the face in brackets wasn't searched here."], "whole_molecule": {"held_by": "no bond or hydrogen bond, going by distances", "shortest_distances_Å": {"its H to an inhibitor's H": 2.25}, "height_of_its_Ru_above_the_undisturbed_layer's_highest_heavy_atom_Å": 0.6, "bader_charge_of_the_bound_molecule_e": -0.02, "binding_energy_eV": {"r²SCAN+rVV10": -0.78, "rev-vdW-DF2": -0.68, "optB88-vdW": -0.98, "HSE06-D3(BJ)": -0.79, "ωB97M-V": -0.87, "spread": "0.30 eV (38%)"}, "vibrations": "estimated", "desorption": {"log10_prefactor_per_second_at_250_C": 17.6, "log10_rate_constant_per_second": {"r²SCAN+rVV10": [9.6, 11.1, 12.1], "rev-vdW-DF2": [10.8, 12.1, 13.0], "optB88-vdW": [7.2, 9.2, 10.5], "HSE06-D3(BJ)": [9.5, 11.1, 12.1], "ωB97M-V": [8.5, 10.3, 11.4], "spread": [3.6, 2.9, 2.5]}}}, "fastest_reaction_by_r²SCAN+rVV10_at_250_C": {"equation": "N–H* + Ru(tmm)(CO)₃ → N–Ru(CO)₃(tmm·H)*, where the product has changes beyond this equation (1 C–N bond formed with the face's N)", "doubts": ["Some of these results are doubtful; see the notes after them."], "sort": "addition of the face's N–H to its tmm ligand and its Ru", "lengths_at_its_top_Å": {"N–H, parting": 1.01, "H–C, forming": 2.44, "Ru–N, forming": 2.99}, "reaction_energy_eV": {"r²SCAN+rVV10": -0.86, "rev-vdW-DF2": -0.67, "optB88-vdW": -0.98, "HSE06-D3(BJ)": -0.77, "ωB97M-V": -0.78, "spread": "0.31 eV (36%)"}, "vibrations": "calculated and estimated", "log10_prefactor_per_second_at_250_C": 12.3, "notes_on_the_results": {"doubts": ["By r²SCAN+rVV10 at 250 °C its product mostly falls back, so its rate rests on the assumed further step, and would be higher if that is quicker.", "Its saddle wasn't followed down to the reactants and the products.", "Other bonds changed too, or an inhibitor was pushed up, and the energies include that."]}}, "other_reactions": [{"equation": "Ru(tmm)(CO)₃ → Ru(tmm)(CO)₂* + CO", "doubts": ["Some of these results are doubtful; see the notes after them."], "r²SCAN+rVV10": {"reaction_energy_with_the_by_product_in_the_gas_eV": 0.46}, "notes_on_the_results": {"doubts": ["Its saddle wasn't followed down to the reactants and the products.", "The search met a form of the layer that lies 0.19 eV below the one that it was given, and its energies count from that."]}}], "notes_on_the_results": {"doubts": ["The search met a form of the layer that lies 0.36 eV below the one that it was given, and its energies count from that."]}}}, "precursor_on_a_layer_with_one_molecule_missing": {"TiN(100)": {"note": "These take the layer as given, though r²SCAN+rVV10 doesn't show it to stay at 350 °C.", "cell": "1.78 nm², with 295 atoms in the slab and its layer, 2×2 k-points and a cutoff of 540 eV", "not_searched": ["The clean face's reaction Ru(tmm)(CO)₃ → C₇H₅O₃Ru* + H*, by C–H scission, with the H going to the face's N wasn't searched here.", "The clean face's reaction Ru(tmm)(CO)₃ → RuC₇H₆O₃*, with new covalent bonds wasn't searched here.", "The products of scission of its Ru–CO bond didn't keep their bonds as DFT relaxed them."], "whole_molecule": {"held_by": "no bond or hydrogen bond, going by distances", "shortest_distances_Å": {"its O to an inhibitor's H": 2.51}, "bader_charge_of_the_bound_molecule_e": -0.01, "binding_energy_eV": {"r²SCAN+rVV10": -0.76, "rev-vdW-DF2": -0.63, "optB88-vdW": -0.93, "spread": "0.30 eV (39%)"}, "vibrations": "estimated", "desorption": {"log10_prefactor_per_second_at_250_C": 17.6, "log10_rate_constant_per_second": {"r²SCAN+rVV10": [9.8, 11.3, 12.3], "rev-vdW-DF2": [11.3, 12.6, "at once"], "optB88-vdW": [7.9, 9.7, 11.0], "spread": [2.9, null]}}}, "fastest_reaction_by_r²SCAN+rVV10_at_250_C": {"equation": "[C₄H₁₀N]* + Ru(tmm)(CO)₃ → [C₄H₁₀N]Ru(tmm)(CO)₂* + CO, where the inhibitor's group is in square brackets", "doubts": ["Its way in between the inhibitors wasn't followed all the way from the gas, and may have a higher point.", "Some of these results are doubtful; see the notes after them."], "sort": "an attack at a lone pair of the inhibitor's N", "lengths_at_its_top_Å": {"Ru–C, parting": 2.85, "Ru–N, forming": 2.23}, "reaction_energy_with_the_by_product_in_the_gas_eV": {"r²SCAN+rVV10": 0.77, "rev-vdW-DF2": 1.04, "optB88-vdW": 0.74, "spread": "0.30 eV (39%)"}, "desorption_barrier_of_the_by_product_eV": {"r²SCAN+rVV10": 0.11, "rev-vdW-DF2": 0.08, "optB88-vdW": 0.14, "spread": "0.06 eV (55%)"}, "vibrations": "estimated", "log10_prefactor_per_second_at_250_C": 11.1, "notes_on_the_results": {"doubts": ["Its saddle wasn't followed down to the reactants and the products."]}}}, "Si₃N₄": {"note": "These take the layer as given, though r²SCAN+rVV10 doesn't show it to stay at 150 or 350 °C.", "cell": "1.16 nm², with 121 atoms in the slab and its layer, 1×1 k-points and a cutoff of 540 eV", "not_searched": ["No attack on the inhibitor was searched, since none of the usual sorts suits it and this precursor.", "The clean face's reaction Ru(tmm)(CO)₃ → RuC₇H₆O₃(NH₂)*, with what it took from the face in brackets wasn't searched here."], "whole_molecule": {"held_by": "no bond or hydrogen bond, going by distances", "shortest_distances_Å": {"its C to the face's H": 2.43}, "height_of_its_Ru_above_the_undisturbed_layer's_highest_heavy_atom_Å": -0.2, "bader_charge_of_the_bound_molecule_e": -0.01, "binding_energy_eV": {"r²SCAN+rVV10": -0.73, "rev-vdW-DF2": -0.63, "optB88-vdW": -0.9, "HSE06-D3(BJ)": -0.81, "ωB97M-V": -0.81, "spread": "0.27 eV (37%)"}, "vibrations": "estimated", "desorption": {"log10_prefactor_per_second_at_250_C": 17.6, "log10_rate_constant_per_second": {"r²SCAN+rVV10": [10.1, 11.6, 12.5], "rev-vdW-DF2": [11.4, 12.6, "at once"], "optB88-vdW": [8.1, 10.0, 11.2], "HSE06-D3(BJ)": [9.2, 10.8, 11.9], "ωB97M-V": [9.2, 10.8, 11.9], "spread": [3.3, 2.6, null]}}}, "fastest_reaction_by_r²SCAN+rVV10_at_250_C": {"equation": "Ru(tmm)(CO)₃ → Ru(tmm)(CO)₂* + CO", "doubts": ["Some of these results are doubtful; see the notes after them."], "sort": "loss of its CO to the gas", "lengths_at_its_top_Å": {"Ru–C, parting": 2.6, "Ru–N, forming": 2.79}, "reaction_energy_with_the_by_product_in_the_gas_eV": {"r²SCAN+rVV10": 0.34, "rev-vdW-DF2": 0.48, "optB88-vdW": 0.22, "HSE06-D3(BJ)": 0.16, "ωB97M-V": 0.0, "spread": "0.48 eV (141%)"}, "desorption_barrier_of_the_by_product_eV": {"r²SCAN+rVV10": 0.27, "rev-vdW-DF2": 0.23, "optB88-vdW": 0.32, "HSE06-D3(BJ)": 0.26, "ωB97M-V": 0.27, "spread": "0.09 eV (33%)"}, "vibrations": "calculated and estimated", "log10_prefactor_per_second_at_250_C": 13.3, "notes_on_the_results": {"doubts": ["Its saddle wasn't followed down to the reactants and the products.", "Other bonds changed too, or an inhibitor was pushed up, and the energies include that."]}}, "other_reactions": [{"equation": "N–H* + Ru(tmm)(CO)₃ → N–Ru(CO)₃(tmm·H)*", "doubts": ["Some of these results are doubtful; see the notes after them."], "r²SCAN+rVV10": {"reaction_energy_eV": -0.06}, "notes_on_the_results": {"doubts": ["At 250 °C its product mostly falls back.", "Its saddle wasn't followed down to the reactants and the products."]}}]}}, "run_times": {"about": "Measured hours of all the calculations that this pair draws on, most of which other records share. A card is a GPU.", "programs": ["dft", "dft", "PET-MAD-S 1.6.0", "simple-dftd3 1.7"], "r²SCAN+rVV10": {"core_hours": 2610.68}, "rev-vdW-DF2": {"core_hours": 252.05}, "optB88-vdW": {"core_hours": 221.01}, "HSE06-D3(BJ)": {"core_hours": 24.56, "card_hours": 0.13}, "ωB97M-V": {"core_hours": 97.38, "card_hours": 0.21}, "searches, and other runs": {"core_hours": 1103.41, "card_hours": 0.42}}}